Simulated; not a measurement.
{"formula": "Al4VO7", "space_group": "Cmcm", "property": "altermagnetism and spin splitting", "method": {"name": "r²SCAN+U (U = 1 eV on V)", "program": "dft", "known_error": "Its classing of a given order agreed with a second analysis for all 137 antiferromagnets in our tests, so it is as sure as the calculated order and structure."}, "notes": ["The remaining notes are on the crystal's structure and ground state.", "In our tests on oxides, the gap in r²SCAN with a U missed measured ones by 0.5 eV on average, and was about as often too wide as too narrow.", "r²SCAN+U can choose the wrong magnetic order, or give one to a crystal that really has none."], "caution": "The crystal's structure or ground state is in some doubt; see the notes after the results.", "values": {"is_altermagnet": false, "largest_spin_moment_within_a_sphere_μB": 2.27}, "structure": {"cell": {"a": 12.802, "b": 7.168, "c": 5.991}, "sites": [["Al", "8e", 0.1948, 0, 0], ["Al", "8g", 0.1126, 0.3424, 0.25], ["V", "4c", 0, 0.771, 0.25], ["O", "4c", 0, 0.4787, 0.25], ["O", "8g", 0.2294, 0.4812, 0.25], ["O", "16h", 0.1168, 0.199, 0.0134]], "relaxed_in": "r²SCAN+U (U = 1 eV on V)", "starting_structure": "a calculated one from the Alexandria database"}, "ground_state": {"method": "r²SCAN+U", "program": "dft", "energy_above_hull_meV_per_atom": 103, "magnetic_order": "antiferromagnetic"}, "notes_on_the_results": {"notes": ["In the calculated order, spins are opposed in all of the V–V pairs at 4.44 Å and in all at 4.91 Å. The real crystal's pattern can be another.", "It isn't an altermagnet, since an inversion takes one spin's atoms to the other's, which makes the two spins' bands the same at every k-point. None of the orders that were searched is one.", "The remaining notes are on the crystal's structure and ground state.", "The lowest calculated mixture of competing phases rests on the fitted energy of V, with which that metal's compounds are usually off by 0.1 eV for each of its atoms, and seldom by over 0.3. Alloys and other metal-rich compounds of V are left out in r²SCAN+U, and one of them might lower the mixture."]}}